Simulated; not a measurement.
{"film": "Rh", "face": "Rh(211)", "precursor": "Rh(CH2CHCHCH2)Cp", "co_reactants": ["H2O"], "abbreviations": {"CpH": "cyclopentadiene, C5H6", "Cp": "cyclopentadienyl, C5H5"}, "about": "A calculated cycle of thermal atomic layer deposition (ALD), in growth on one face of the film itself, so it says nothing of nucleation on another material. Its values are calculated, and use a measurement only where they say so. The precursor and the process may never have been tried, and volatility wasn't calculated. * marks an adsorbed species, (g) a gas and (s) a solid. Formulas show which atoms are joined, and no multiple bonds.", "caveat": "In rev-vdW-DF2's tests of this slab with Cl, CO and an adatom, a finer k-mesh than the energies' moved an energy of adsorption by up to 0.02 eV (1.3%), a wider cell (where the site was the same) by 0.006 eV (0.4%), and more held layers by 0.03 eV (1.7%), where the percentages are of those energies' mean size. The clean slab has no moment in rev-vdW-DF2, but r²SCAN+rVV10 has a magnetic state that is 2 meV an atom lower, which isn't used.", "series": ["Thermal ALD on Rh(211) with H2O, in which the metal's precursor changes", "Thermal ALD on Rh(211) from Rh(CH2CHCHCH2)Cp, in which the co-reactant changes", "Thermal ALD from Rh(CH2CHCHCH2)Cp and H2O, in which the film or its face changes"], "conditions": "Rh(CH2CHCHCH2)Cp at 10 Pa for 2 s, then H2O at 100 Pa for 10 s, each followed by 5 s in vacuum.", "method": {"slab": "The slab was cut from the crystal at rev-vdW-DF2's lattice (a = 3.811 Å), and is 8.4 Å thick, with its lowest 50% of atoms held. It has (111) terraces three atoms wide, between (100) steps.", "dft": "Plane-wave PAW DFT in our DFT code. Each adsorbed fragment and each step was calculated alone on a slab about 11 to 14 Å wide. Learned potentials proposed poses and paths, and rev-vdW-DF2 gave the structures and the adsorbates' harmonic vibrations. r²SCAN+rVV10, optB88-vdW and RPBE are single points on those. optB88-vdW is close kin to rev-vdW-DF2, so their agreement shows little. RPBE has no dispersion, and can leave a molecule unbound on those structures, which acts as a false barrier to its landing, so its kinetics means little for bulky precursors.", "network": "The steps were listed by rule: the loss of each ligand, the scissions of small fragments, chosen transfers of H and of ligands, and the ways to volatile products. A step outside that list may be faster. A metal complex or silane that any of our cycles doses is taken only in the pose in which it lands, even where a step makes it on the face. Some have a form that is lower by 0.2 to about 2 eV, so such a step can be far too slow. A larger ligand breaks down only by the one or two routes that a rough search with the learned potential PET-MAD found easiest, and takes H in one order. That choice matters: for one Ru precursor, adding other cycles' carbon fragments cut the growth 7 to 600 times, and the precursor's own deposition thousands of times.", "rates": "Harmonic transition-state theory, on the adsorbates' own modes less a saddle's lowest, with those under 50 cm⁻¹ raised to that, and ideal gases with their full entropy. There's no tunnelling, and equivalent paths count once. Diffusion and a molecule's landing in its adsorbed state are assumed to have no barrier. An atom joins or leaves a solid, with no barrier, as a bare adatom. On a flat face a lone one usually lies well above the solid, so the last ligand may leave more easily at a real step or island. A metal atom can also do so with one of the face's O, as at a kink, and in a further run with one halogen. Either can give etching, which may or may not be real. Where DFT's layers of a compound film's own elements, or of Al or Zn, gather into islands, atoms also pass straight between those and the solids, which can speed etching as well as growth, though a step's values are a lone adatom's. Other atoms first have to leave theirs.", "simulation": "Our own mean-field rate equations, with 15 sites a nm² and nothing fitted to measurements, ran from the clean face for up to 100 cycles. Residues can go on building up for thousands, so even a growth that isn't marked as still changing may later fall, or stop. By-products never return, one with a metal, Si or B but no C or H leaves no faster than its vapour pressure in that functional allows (where it isn't also a reactant, and the calculated solids and 100 Pa of O2 can make it up; RPBE's is often many powers of ten above the others', and can give false etching), and the face keeps its structure. In a cycle, residues stay on top and block the face, and a solid that their chemical potentials favour is only noted. The precursor was also run by itself, on the steps that all its cycles on this face share, and once more with its metal's carbides, nitrides, oxides and phosphides free to grow and one atomic layer of the film within reach. Any carbon of its own can also become graphite, with no barrier, in a third such run, and in no other. In those three its own O, and its N except on a nitride, are crowded as its other fragments are. No other solid has a surface of its own, so the model can miss the growth of an oxide that ends a real window. The cycles ended sooner only where they repeated exactly, or were very slow to integrate. Any others are marked as still changing if their deposit varied by over 5% plus 0.005 atoms a nm² in the last 30, unless they swing. A swing's mean can depend on the time steps. Bare foreign adatoms that are under 1e-20 a site name no solid, unless the face also holds islands of them, or bare carbon chains.", "crowding": "A fragment's binding weakens as in DFT's layers of it, or of one with the same two or more atoms other than H, and steeply beyond the densest, which a small cell can make too sharp for a large ligand. Any other, and NH3, is raised by the layer's spreading pressure times its van der Waals footprint, and if it's volatile by at most its binding. Any attraction in DFT's layers is left out, unless single atoms gather into islands. A gas with a calculated vapour pressure counts as volatile above 1e-4 Pa, a sharp switch that can itself start or stop the growth. Only this cycle's own layers lend their curves, so another cycle on this face may crowd the same fragment differently. A molecule that may lie on top of the layer takes almost no room, so one that evaporates slowly can pile up past a layer. A metal complex's saddle is raised as its reactants are, and any other by the mean of its two sides. There are no hydrogen bonds between unlike species, so NH3 and H2O are hindered too much. In 5678 of our rev-vdW-DF2 calculations of a fragment or a saddle in a layer of another, made after this rule was chosen, the mean rise was 0.52 eV, and 0.80 eV by this rule, whose mean error was 0.50 eV (77% of the rises' mean size). 40% of those layers were of O, CO, Cl or F, and 75% on pure metals. A full layer can jam, since a step's products need their whole size in it, which can give a false lack of growth. Growth can be very sensitive to those sizes: making one residue 7% smaller cut one cycle's a hundredfold, and giving fragments that differ only in H their own sizes, in place of one, moved some onsets by over 200 K, in several functionals alike. The model also assumes that H crowds only H, that bare metal atoms crowd only each other, that a co-reactant's own O, N, halogen, Si, B, Al or Zn species crowd only each other (but for O beside a halide or oxide precursor), and that all the rest crowd each other. In DFT's layers those groups do crowd each other. The assumption stands in for a real layer's defects and for reactions on top of it, so the groups' amounts can add up to more than a real face holds. One further run has a single group. Where a layer was calculated in two cells, and its lone fragment binds more strongly in the wider one than in the narrower, that gain is left out, as is any smaller repulsion."}, "checks_against_measurements": ["This model missed our pass mark against published processes (70% of each outcome right, and temperatures within 50 K, better than guessing their median and 75% in order). So did an earlier version, whose cases guided its changes. It ran at its own doses, on flat faces, and is fitted to no case, but wasn't built blind to any. Growth counted, self-limited or not, at any temperature that the paper tried, unless one foreign solid stayed favoured. The figures are rev-vdW-DF2's. Its new cases are too few for a pass. Of 6 processes that grew the metal, it grew it in 3, but all of those are just old cases with one more dose. In 6 that grew an oxide or a nitride, it grew no metal, but nothing else either. For 7 precursors, its temperatures of decomposition were a mean 219 K from the published ones (42% of the absolute temperature; +162 K with its sign), or 120 K (23%; +40 K) if their carbon can become graphite, against 85 K for guessing their median. Many of the published ones are only upper bounds, and one is disputed. On the old cases, which are no test of the changes, it grew the metal in 19 of the 24 that did (RPBE in 4, and rev-vdW-DF2 in 2 if every adsorbate crowds every other), and wrongly in 3 of the 11 that didn't. It was off by 78 K (16%; +58 K) in 18 lowest reported temperatures of growth, against 47 K for guessing, and by 267 K (50%; +255 K) in 8 of decomposition, or 126 K (24%; +37 K) with graphite, against 86 K. Temperatures outside 50 to 650 °C count as those ends, and without graphite 9 of the 15 precursors didn't decompose below 650 °C. Most of the processes that grew the metal burn the ligands of Ru, Rh or Ir, and none confirms the model's growth from a chloride, or of a silicide or an aluminide.", "Against the tabulated enthalpies of 26 whole reactions of 12 precursors (halides, carbonyls and RuO₄), for each molecule of precursor, the mean absolute error was 1.57 eV (47% of the mean size) in rev-vdW-DF2, 1.59 (47%) in r²SCAN+rVV10, 1.94 (57%) in optB88-vdW and 1.76 (52%) in RPBE. Every one was too far uphill in every method, so the methods' spread doesn't show this error. VASP repeated three of them in all but RPBE, and was a further 0.05 to 0.36 eV uphill (2% to 13% of the error). In rev-vdW-DF2, 93 differences between them of over 0.3 eV (5.1 on average) were 15% off, and 95% had the right sign. So rev-vdW-DF2 missed our pass mark (0.5 eV and 15%). For 3 that burn two precursors' ligands, the mean absolute error was 5.53 eV (8.9% of the mean size) in rev-vdW-DF2, 4.46 (7.1%) in r²SCAN+rVV10, 5.67 (9.1%) in optB88-vdW and 4.88 (7.8%) in RPBE. So rev-vdW-DF2 missed our pass mark (the same).", "Against 15 barriers of small molecules on Ru, Rh, Ir and NiAl, derived from measurements (three are those of functionals that match molecular beams, one of them RPBE), the mean absolute error was 0.41 eV (46% of the mean size) in rev-vdW-DF2, 0.50 (55%) in r²SCAN+rVV10, 0.35 (39%) in optB88-vdW and 0.16 (18%) in RPBE. On average rev-vdW-DF2 put the 7 from the gas 0.56 eV (77%) too low, the 5 splittings on the surface 0.29 eV (31%) too low and the 3 recombinations 0.28 eV (22%) too high. In rev-vdW-DF2, 29 differences between them of over 0.2 eV (0.87 on average) were 58% off, and 86% had the right sign. So rev-vdW-DF2 missed our pass mark (0.2 eV and 25%, with differences under 50% off and 85% right in sign). RPBE met it. Trends between faces are barely tested. No measured case had a halogen, a precursor or a large ligand, or was on Mo or a silicide.", "Against 9 binding energies of H, O and small molecules on Ru, Rh and Ir, derived from measurements, the mean absolute error was 0.33 eV (29% of the mean size) in rev-vdW-DF2, 0.49 (43%) in r²SCAN+rVV10, 0.33 (29%) in optB88-vdW and 0.29 (25%) in RPBE. In rev-vdW-DF2, all of them were too strong. RPBE's error is mostly that of NH₃ and two alkanes, which it binds too weakly or not at all. In rev-vdW-DF2, 7 differences between them of over 0.2 eV (0.61 on average) were 25% off, and 100% had the right sign. So rev-vdW-DF2 missed our pass mark (0.2 eV and 25%, with differences under 50% off and 85% right in sign). Trends between faces are barely tested. No measured case had a halogen, a precursor or a large ligand, or was on Mo or a compound."], "this_network": {"fragments": 64, "steps": {"with a saddle": 87, "with no saddle on their lowest proposed path": 3, "with an estimated top": 2}, "layers": 13}, "how_steps_are_given": "Each functional's list is the reaction energy and the barrier (electronic, in eV), and log10 of the rate constant per second at 200, 300 and 400 °C. All are for the bare face, and count from reactants that lie apart, so crowding changes them. A rate is the constant times each reactant's coverage, and a landing's is for one site at its dose's pressure. The bonds and the prefactor are rev-vdW-DF2's, and the prefactor goes with the electronic barrier at 300 °C. The lists of fastest steps rank only scissions, chosen transfers and desorption, and not additions or most other reverse steps, which may be faster.", "cycle": {"simulation": "rev-vdW-DF2's at 325 °C", "outcome": "self-limited growth", "its last cycle's balance for each Rh atom, to two figures, without traces but with side reactions, which an endless supply of gas can make huge": "Rh(CH2CHCHCH2)Cp(g) + 13 H2O(g) → Rh(s) + 0.47 CH2CHCHCH2(g) + 5.9 CO2(g) + 1.2 CO(g) + 17 H2(g)", "route": "One closed route along that cycle's net flows, for one unit of Rh. Others run beside it, so its net reaction needn't be the balance.", "net": {"reaction": "Rh(CH2CHCHCH2)Cp(g) + 18 H2O(g) → Rh(s) + 9 CO2(g) + 47/2 H2(g)", "electronic energy, and free energy at 200, 300 and 400 °C with each gas at 1 bar, in eV": {"rev-vdW-DF2": [6.95, -3.85, -5.25, -6.72], "r²SCAN+rVV10": [8.8, -2.0, -3.4, -4.87], "optB88-vdW": [5.95, -4.85, -6.26, -7.72], "RPBE": [6.39, -4.41, -5.81, -7.28]}, "agreement": "The functionals agree on the sign at 300 °C, where they differ by up to 2.86 eV, or 55% of its mean size.", "by_other_methods": {"about": "Enthalpy at 298 K, partly from measurement. The gases and the solid's free atoms are in each method, in Gaussians, with rev-vdW-DF2's vibrations. The atoms condense by their elements' measured enthalpies of sublimation (CRC Handbook, 2000), and a compound forms from its elements in rev-vdW-DF2. It has no spin–orbit coupling, whose lowering of a heavy atom would put deposition further downhill. No rate or simulation uses it. Against the tabulated enthalpies of 12 reductions of gaseous halides and oxides by H₂, the mean absolute error was 0.46 eV (20% of the mean size) in ωB97M-V, 0.55 (23%) in ωB97M(2) and 0.35 (15%) in CCSD(T). So ωB97M-V missed our pass mark (0.5 eV and 15%). On the 26 reactions by which the slabs' methods were checked, the mean absolute error was 0.72 eV (21% of the mean size) in ωB97M-V, 0.85 (25%) in ωB97M(2) and 0.32 (9.4%) in CCSD(T). On the 3 that burn ligands, the mean absolute error was 1.68 eV (2.7% of the mean size) in ωB97M-V, 1.68 (2.7%) in ωB97M(2) and 0.32 (2.1%) in CCSD(T) (on the 1 that gave a value). No scored case had Rh or Ir.", "enthalpy_at_25_°C_eV": {"CCSD(T)": 6.37, "ωB97M-V": 5.92, "ωB97M(2)": 5.9}}}, "doses": [{"dose": "Rh(CH2CHCHCH2)Cp", "sum": "Rh(CH2CHCHCH2)Cp(g) → Rh(s) + CCHCHCHC* + CHCHC* + 3 H2(g) + C*", "steps": [{"step": "Rh(CH2CHCHCH2)Cp(g) → Rh(CH2CHCHCH2)(Cp)*", "rev-vdW-DF2": [-3.84, 0.0, 3.7, 3.7, 3.7], "r²SCAN+rVV10": [-4.38, 0.0, 3.7, 3.7, 3.7], "optB88-vdW": [-3.79, 0.0, 3.7, 3.7, 3.7], "RPBE": [-1.25, 0.0, 3.7, 3.7, 3.7]}, {"step": "Rh(CH2CHCHCH2)(Cp)* → Rh(Cp)* + CH2CHCHCH2*", "note": "Its top is the highest of several saddles.", "rev-vdW-DF2": [-1.41, 0.08, 12.5, 12.6, 12.7], "r²SCAN+rVV10": [-1.5, 0.08, 12.4, 12.5, 12.6], "optB88-vdW": [-1.37, 0.09, 12.3, 12.4, 12.5], "RPBE": [-1.75, 0.06, 12.7, 12.7, 12.8], "bonds_at_the_saddle": "Rh–C 2.26 Å", "log10_prefactor": 13.3}, {"step": "Rh(Cp)* → Rh* + (Cp)*", "rev-vdW-DF2": [0.12, 0.44, 8.0, 8.8, 9.4], "r²SCAN+rVV10": [0.14, 0.46, 7.9, 8.7, 9.3], "optB88-vdW": [0.11, 0.43, 8.1, 8.9, 9.5], "RPBE": [0.16, 0.58, 6.6, 7.6, 8.4], "bonds_at_the_saddle": "Rh–C 2.90 Å", "log10_prefactor": 12.7}, {"step": "(Cp)* → cyclo[CCHCHCHCH]* + H*", "rev-vdW-DF2": [0.12, 0.76, 6.8, 8.0, 8.8], "r²SCAN+rVV10": [-0.07, 0.64, 8.1, 9.1, 9.7], "optB88-vdW": [0.25, 0.91, 5.2, 6.7, 7.7], "RPBE": [0.53, 1.18, 2.4, 4.4, 5.7], "bonds_at_the_saddle": "C–H 1.58 Å", "log10_prefactor": 14.7}, {"step": "cyclo[CCHCHCHCH]* → cyclo[CCCHCHCH]* + H*", "rev-vdW-DF2": [0.24, 0.83, 5.5, 6.8, 7.7], "r²SCAN+rVV10": [0.27, 0.91, 4.6, 6.1, 7.1], "optB88-vdW": [0.27, 0.9, 4.8, 6.2, 7.3], "RPBE": [0.31, 0.83, 5.5, 6.8, 7.8], "bonds_at_the_saddle": "C–H 1.57 Å", "log10_prefactor": 14.1}, {"step": "cyclo[CCCHCHCH]* → CCHCHCHC*", "rev-vdW-DF2": [-1.0, 0.44, 9.0, 9.8, 10.3], "r²SCAN+rVV10": [-1.07, 0.44, 9.1, 9.8, 10.4], "optB88-vdW": [-1.0, 0.48, 8.6, 9.4, 10.0], "RPBE": [-1.07, 0.36, 9.9, 10.5, 10.9], "bonds_at_the_saddle": "C–C 1.85 Å", "log10_prefactor": 13.7}, {"step": "CH2CHCHCH2* → CH2CHCCH2* + H*", "rev-vdW-DF2": [0.47, 0.96, 3.7, 5.2, 6.3], "r²SCAN+rVV10": [0.45, 0.99, 3.3, 4.9, 6.1], "optB88-vdW": [0.56, 1.02, 3.0, 4.7, 5.9], "RPBE": [0.91, 1.15, 1.6, 3.5, 4.9], "bonds_at_the_saddle": "C–H 1.64 Å", "log10_prefactor": 13.6}, {"step": "CH2CHCCH2* → CH2CHCCH* + H*", "rev-vdW-DF2": [-0.5, 0.35, 10.6, 11.1, 11.4], "r²SCAN+rVV10": [-0.63, 0.28, 11.4, 11.7, 11.9], "optB88-vdW": [-0.41, 0.48, 9.2, 9.9, 10.4], "RPBE": [-0.44, 0.43, 9.8, 10.4, 10.8], "bonds_at_the_saddle": "C–H 1.43 Å", "log10_prefactor": 14.1}, {"step": "CH2CHCCH* → CHCHCCH* + H*", "rev-vdW-DF2": [-0.03, 0.56, 8.4, 9.3, 9.9], "r²SCAN+rVV10": [-0.13, 0.59, 8.1, 9.0, 9.7], "optB88-vdW": [0.04, 0.59, 8.1, 9.0, 9.7], "RPBE": [0.07, 0.52, 8.8, 9.6, 10.2], "bonds_at_the_saddle": "C–H 1.59 Å", "log10_prefactor": 14.2}, {"step": "CHCHCCH* → CHCHC* + CH*", "rev-vdW-DF2": [-0.59, 0.63, 6.2, 7.3, 8.2], "r²SCAN+rVV10": [-0.68, 0.66, 5.9, 7.1, 7.9], "optB88-vdW": [-0.54, 0.62, 6.3, 7.4, 8.2], "RPBE": [-0.61, 0.57, 6.8, 7.8, 8.6], "bonds_at_the_saddle": "C–C 2.39 Å", "log10_prefactor": 12.9}, {"step": "CH* → C* + H*", "rev-vdW-DF2": [-0.16, 0.72, 6.8, 7.9, 8.7], "r²SCAN+rVV10": [-0.24, 0.72, 6.8, 7.9, 8.7], "optB88-vdW": [-0.09, 0.81, 5.8, 7.1, 8.0], "RPBE": [-0.11, 0.77, 6.2, 7.5, 8.3], "bonds_at_the_saddle": "C–H 1.37 Å", "log10_prefactor": 14.2}, {"step": "2 H* → H2*, with no saddle by assumption", "times": "3", "note": "Many starts of H2* fell apart as they relaxed on the learned potential PET-MAD, so the simulation lets it split and rejoin with no saddle, beside any path that has one. DFT didn't test that.", "reaction_energy_eV": {"rev-vdW-DF2": 0.54, "r²SCAN+rVV10": 0.6, "optB88-vdW": 0.52, "RPBE": 0.48}}, {"step": "H2* → H2(g)", "times": "3", "rev-vdW-DF2": [0.59, 0.59, 8.3, 9.3, 10.0], "r²SCAN+rVV10": [0.75, 0.75, 6.5, 7.8, 8.7], "optB88-vdW": [0.52, 0.52, 9.0, 9.8, 10.4], "RPBE": [0.38, 0.38, 10.5, 11.1, 11.5], "log10_prefactor": 14.4}, {"step": "Rh* → Rh(s)", "reaction_energy_eV": {"rev-vdW-DF2": -0.4, "r²SCAN+rVV10": -0.39, "optB88-vdW": -0.38, "RPBE": -0.34}}]}, {"dose": "H2O", "sum": "CCHCHCHC* + CHCHC* + 18 H2O(g) + C* → 9 CO2(g) + 41/2 H2(g)", "steps": [{"step": "CCHCHCHC* → CHCHC* + CHC*", "rev-vdW-DF2": [-0.08, 1.17, 1.4, 3.5, 5.0], "r²SCAN+rVV10": [-0.24, 1.15, 1.6, 3.7, 5.1], "optB88-vdW": [-0.01, 1.24, 0.7, 2.9, 4.4], "RPBE": [-0.09, 1.22, 0.9, 3.0, 4.6], "bonds_at_the_saddle": "C–C 2.01 Å", "log10_prefactor": 13.8}, {"step": "CHCHC* → CHC* + CH*", "times": "2", "rev-vdW-DF2": [-0.37, 1.21, 0.7, 2.9, 4.4], "r²SCAN+rVV10": [-0.51, 1.26, 0.2, 2.5, 4.1], "optB88-vdW": [-0.24, 1.28, -0.1, 2.3, 3.9], "RPBE": [-0.22, 1.25, 0.3, 2.5, 4.1], "bonds_at_the_saddle": "C–C 1.70 Å", "log10_prefactor": 13.5}, {"step": "H2O(g) → H2O*", "times": "18", "rev-vdW-DF2": [-0.65, 0.0, 5.3, 5.2, 5.2], "r²SCAN+rVV10": [-0.8, 0.0, 5.3, 5.2, 5.2], "optB88-vdW": [-0.65, 0.0, 5.3, 5.2, 5.2], "RPBE": [-0.23, 0.0, 5.3, 5.2, 5.2]}, {"step": "CHC* → C2* + H*", "times": "3", "rev-vdW-DF2": [0.39, 1.05, 3.4, 5.1, 6.4], "r²SCAN+rVV10": [0.32, 1.05, 3.4, 5.2, 6.4], "optB88-vdW": [0.44, 1.11, 2.7, 4.6, 5.9], "RPBE": [0.48, 1.13, 2.5, 4.5, 5.8], "bonds_at_the_saddle": "C–H 1.56 Å", "log10_prefactor": 14.4}, {"step": "CH* → C* + H*", "times": "2", "values": "as above"}, {"step": "2 H* → H2*, with no saddle by assumption", "times": "41/2", "values": "as above"}, {"step": "H2* → H2(g)", "times": "41/2", "values": "as above"}, {"step": "CCO* → CO* + C*", "times": "3", "rev-vdW-DF2": [-0.96, 0.45, 8.7, 9.5, 10.1], "r²SCAN+rVV10": [-1.08, 0.47, 8.5, 9.4, 10.0], "optB88-vdW": [-0.93, 0.45, 8.7, 9.5, 10.1], "RPBE": [-1.0, 0.44, 8.8, 9.6, 10.2], "bonds_at_the_saddle": "C–C 1.90 Å", "log10_prefactor": 13.5}, {"step": "CO2* → CO2(g)", "times": "9", "rev-vdW-DF2": [0.69, 0.69, 9.2, 10.5, 11.4], "r²SCAN+rVV10": [1.05, 1.05, 5.5, 7.4, 8.7], "optB88-vdW": [0.61, 0.61, 10.0, 11.2, 11.9], "RPBE": [-0.37, 0.0, 13.0, 13.1, 13.1], "log10_prefactor": 16.6}, {"step": "C2* + O* → CCO*", "times": "3", "rev-vdW-DF2": [-0.06, 1.77, -6.2, -2.9, -0.6], "r²SCAN+rVV10": [0.02, 1.87, -7.2, -3.8, -1.3], "optB88-vdW": [-0.08, 1.73, -5.8, -2.6, -0.3], "RPBE": [-0.25, 1.9, -7.6, -4.1, -1.6], "bonds_at_the_saddle": "C–O 2.06 Å", "log10_prefactor": 12.7}, {"step": "H2O* + O* → 2 OH*", "times": "18", "rev-vdW-DF2": [-0.6, 0.07, 11.5, 11.4, 11.3], "r²SCAN+rVV10": [-0.72, 0.03, 11.9, 11.8, 11.6], "optB88-vdW": [-0.62, 0.06, 11.6, 11.5, 11.4], "RPBE": [-0.54, 0.27, 9.4, 9.7, 9.9], "bonds_at_the_saddle": "O–H 1.30 Å, H–O 1.16 Å", "log10_prefactor": 12.0}, {"step": "OH* → H* + O*", "times": "36", "rev-vdW-DF2": [0.11, 0.94, 4.9, 6.4, 7.4], "r²SCAN+rVV10": [0.13, 0.99, 4.3, 5.8, 6.9], "optB88-vdW": [0.13, 1.01, 4.1, 5.7, 6.8], "RPBE": [0.14, 1.09, 3.3, 5.0, 6.2], "bonds_at_the_saddle": "O–H 1.46 Å", "log10_prefactor": 14.6}, {"step": "C* + O* → CO*", "times": "6", "rev-vdW-DF2": [-0.45, 1.25, -0.7, 1.6, 3.3], "r²SCAN+rVV10": [-0.34, 1.33, -1.5, 1.0, 2.7], "optB88-vdW": [-0.59, 1.19, 0.0, 2.2, 3.7], "RPBE": [-0.75, 1.32, -1.4, 1.0, 2.8], "bonds_at_the_saddle": "C–O 2.04 Å", "log10_prefactor": 12.7}, {"step": "CO* + O* → CO2*", "times": "9", "rev-vdW-DF2": [0.62, 1.23, -1.0, 1.3, 2.9], "r²SCAN+rVV10": [0.47, 1.14, -0.1, 2.0, 3.5], "optB88-vdW": [0.7, 1.29, -1.7, 0.7, 2.4], "RPBE": [1.05, 1.63, -5.2, -2.2, -0.1], "bonds_at_the_saddle": "C–O 1.89 Å", "log10_prefactor": 12.1}]}]}, "competing_reactions": {"fastest_steps_of_each_reactant_and_ligand": {"Rh(CH2CHCHCH2)(Cp)*": [{"step": "Rh(CH2CHCHCH2)(Cp)* → Rh(Cp)* + CH2CHCHCH2*", "values": "as above"}, {"step": "Rh(CH2CHCHCH2)(Cp)* → Rh(CH2CHCHCH2)* + (Cp)*", "note": "Its lowest proposed path only rose, with no saddle, so the barrier is a lower bound for that path.", "rev-vdW-DF2": [-1.2, 0.13, 11.5, 11.8, 11.9], "r²SCAN+rVV10": [-1.19, 0.12, 11.6, 11.8, 12.0], "optB88-vdW": [-1.2, 0.11, 11.7, 11.9, 12.1], "RPBE": [-1.53, 0.04, 12.4, 12.5, 12.6], "log10_prefactor": 12.9}, {"step": "Rh(CH2CHCHCH2)(Cp)* → Rh(cyclo[CCHCHCHCH])(CH2CHCHCH2)* + H*", "rev-vdW-DF2": [-0.98, 0.51, 8.5, 9.2, 9.8], "r²SCAN+rVV10": [-1.06, 0.5, 8.5, 9.3, 9.8], "optB88-vdW": [-0.87, 0.61, 7.4, 8.3, 9.0], "RPBE": [-1.02, 0.59, 7.6, 8.5, 9.2], "bonds_at_the_saddle": "C–H 1.64 Å", "log10_prefactor": 13.7}, {"step": "Rh(CH2CHCHCH2)(Cp)* → Rh(CH2CHCHCH2)Cp(g)", "rev-vdW-DF2": [3.84, 3.84, -23.7, -16.5, -11.4], "r²SCAN+rVV10": [4.38, 4.38, -29.4, -21.2, -15.5], "optB88-vdW": [3.79, 3.79, -23.1, -16.0, -11.1], "RPBE": [1.25, 1.25, 3.9, 6.3, 7.9], "log10_prefactor": 17.3}], "H2O*": [{"step": "H2O* + O* → 2 OH*", "values": "as above"}, {"step": "H2O* → H2O(g)", "rev-vdW-DF2": [0.65, 0.65, 8.3, 9.4, 10.0], "r²SCAN+rVV10": [0.8, 0.8, 6.8, 8.1, 8.9], "optB88-vdW": [0.65, 0.65, 8.3, 9.3, 10.0], "RPBE": [0.23, 0.23, 12.8, 13.0, 13.1], "log10_prefactor": 15.1}, {"step": "H2O* → OH* + H*", "rev-vdW-DF2": [-0.49, 0.64, 7.2, 8.0, 8.6], "r²SCAN+rVV10": [-0.58, 0.65, 7.1, 8.0, 8.6], "optB88-vdW": [-0.49, 0.69, 6.6, 7.6, 8.2], "RPBE": [-0.4, 0.86, 4.8, 6.1, 6.9], "bonds_at_the_saddle": "O–H 1.38 Å", "log10_prefactor": 13.7}], "CH2CHCHCH2*": [{"step": "CH2CHCHCH2* → CH2CHCCH2* + H*", "values": "as above"}, {"step": "CH2CHCHCH2* → CH2CHCHCH2(g)", "rev-vdW-DF2": [2.88, 2.88, -12.6, -7.4, -3.7], "r²SCAN+rVV10": [3.29, 3.29, -17.0, -11.0, -6.8], "optB88-vdW": [2.79, 2.79, -11.6, -6.5, -3.0], "RPBE": [1.74, 1.74, -0.4, 2.7, 4.9], "log10_prefactor": 18.0}], "(Cp)*": [{"step": "(Cp)* → cyclo[CCHCHCHCH]* + H*", "values": "as above"}]}, "the_precursor_alone": {"about": "One dose and purge of the precursor on the clean face at 400 °C, in rev-vdW-DF2's simulation.", "gases_given_off_less_taken_up_per_nm2": {"H2(g)": 6.0, "Rh(CH2CHCHCH2)Cp(g)": -2.2, "CH2CHCHCH2(g)": 0.76, "C2H2(g)": 0.16}, "left_on_each_nm2": {"CHCHC*": 2.9, "C2*": 2.3, "C*": 0.83, "CCHCHCHC*": 0.43}, "one_of_its_routes": "Rh(CH2CHCHCH2)Cp(g) → Rh(s) + CH2CHCHCH2(g) + CCHCHCHC* + H2(g)", "steps": [{"step": "Rh(CH2CHCHCH2)Cp(g) → Rh(CH2CHCHCH2)(Cp)*", "values": "as above"}, {"step": "Rh(CH2CHCHCH2)(Cp)* → Rh(Cp)* + CH2CHCHCH2*", "values": "as above"}, {"step": "Rh(Cp)* → Rh* + (Cp)*", "values": "as above"}, {"step": "(Cp)* → cyclo[CCHCHCHCH]* + H*", "values": "as above"}, {"step": "cyclo[CCHCHCHCH]* → cyclo[CCCHCHCH]* + H*", "values": "as above"}, {"step": "cyclo[CCCHCHCH]* → CCHCHCHC*", "values": "as above"}, {"step": "CH2CHCHCH2* → CH2CHCHCH2(g)", "values": "as above"}, {"step": "2 H* → H2*, with no saddle by assumption", "values": "as above"}, {"step": "H2* → H2(g)", "values": "as above"}, {"step": "Rh* → Rh(s)", "values": "as above"}]}, "by_thermodynamics": {"about": "Each reactant's most favourable overall reaction by itself or with the film, whatever its rate, among the calculated solids and this network's gases, by rev-vdW-DF2's free energy at 300 °C.", "Rh(CH2CHCHCH2)Cp": {"reaction": "Rh(CH2CHCHCH2)Cp(g) → Rh(s) + 25/4 C(s) + 11/4 CH4(g)", "electronic energy, and free energy at 200, 300 and 400 °C with each gas at 1 bar, in eV": {"rev-vdW-DF2": [-4.74, -5.7, -5.88, -6.05], "r²SCAN+rVV10": [-4.87, -5.83, -6.01, -6.18], "optB88-vdW": [-4.88, -5.84, -6.02, -6.19], "RPBE": [-3.77, -4.73, -4.91, -5.08]}, "agreement": "The functionals agree on the sign at 300 °C, where they differ by up to 1.11 eV, or 19% of its mean size."}, "H2O": "none"}, "decomposition_in_the_gas": {"method": "Single points in Gaussian bases in our DFT code, on PBE0-D3(BJ) structures, for the single steps that a search with the learned potential OrbMol-v2 found likeliest. Saddles have transition-state theory's rates, and bonds that break without one a ceiling, from rejoining at every collision. The rates are for 10 Pa of the vapour in 100 Pa of N2, and are forward ones alone, so less is lost where the products rejoin. Surfaces, chains and routes of several steps aren't counted, and can be far faster. Against 5 measured rates of silanes' and aluminium alkyls' eliminations at high pressure, the rates were off by a mean factor of 18.1 in ωB97M-V, 19.8 in PBE0-D3(BJ) and 86.0 in r²SCAN-D4. As free-energy barriers, in ωB97M-V, 8 differences between them of over 0.2 eV (0.68 on average) were 29% off, and 100% had the right sign. So ωB97M-V missed our pass mark (tenfold, with differences under 50% off and 85% right in sign). No transition metal's rate was checked, nor the slowing at low pressure. These rates aren't in the simulation.", "Rh(CH2CHCHCH2)Cp": {"fastest_at_400_°C": "Rh(CH2CHCHCH2)Cp → RhCp + CH2CHCHCH2", "doubts": ["Some of these results are doubtful; see the notes after them."], "log10 of a ceiling on the calculated channels' forward rate per second at 200, 300 and 400 °C": {"ωB97M-V": [-13.3, -7.4, -3.3], "PBE0-D3(BJ)": [-15.5, -9.2, -4.9], "r²SCAN-D4": [-17.8, -11.2, -6.5], "ωB97M(2)": [-20.0, -13.0, -8.1], "CCSD(T)": [-18.4, -11.7, -6.9]}, "notes_on_the_results": {"doubts": ["The fastest channel, Rh(CH2CHCHCH2)Cp → RhCp + CH2CHCHCH2, needs a change of spin, so its real rate may be lower by many powers of ten.", "ωB97M-V's energy of Rh(CH2CHCHCH2)Cp → RhCp + CH2CHCHCH2 is 47 kJ/mol below CCSD(T)'s 361 (both electronic), so the main value is unsure."]}}, "H2O": {"fastest_at_400_°C": "H2O → OH + H", "log10 of a ceiling on the calculated channels' forward rate per second at 200, 300 and 400 °C": {"ωB97M-V": [-45.4, -36.0, -29.4], "PBE0-D3(BJ)": [-44.1, -35.0, -28.5], "r²SCAN-D4": [-44.1, -34.9, -28.5], "ωB97M(2)": [-45.7, -36.3, -29.6], "CCSD(T)": [-45.7, -36.3, -29.6]}}}}, "simulated_growth": {"about": "Simulated every 25 °C. Growth is the metal's atoms a nm² in the last cycle, and counts from 0.15. It's unlimited, as in chemical vapour deposition, if it's over 30 or if a dose of the precursor by itself still deposits over a quarter as much after 200 to 1,900 s of it, on the shared steps, which lack any traps or routes that this cycle's add. That deposit may then still be changing, by tenfold or more. What one reactant deposits otherwise is named at about that share, and etching is a net loss of the metal. Such rates assume an endless supply of gas. Self-limited growth needn't be saturated, since the cycle may clear the residues that stop a reactant by itself. A window is where growth is self-limited, the metal's share of the deposit is within 9 at.% of the film's, the precursor doesn't go on depositing with its residues, and no foreign solid is named. One is named only if it's favoured at the end of every dose (in unlimited growth, of the precursor's), among the elements and the incomplete set of compounds, nearly all binary, that were calculated. The face also has to hold over one atom a nm² of each of its foreign elements, even if only in whole ligands, so a solid may be favoured within a window too. Of several, the one that gains most for each of its atoms is named, though another may be more stable. Where the cycles swing, and no solid passes that test in all of them, one that passes it in over half of them is named. All four functionals put every checked deposition from a halide, a carbonyl or RuO4 too far uphill, by about half of its enthalpy's mean size, so a lack of growth, or etching, may be false even where they agree.", "doubt": "In the model all sites are alike, and each fragment and top has the best place that was found, so on this face every site can act as the step's edge, and the terraces have no paths of their own. As the precursor lands, a ligand already lets go of much of its hold on the metal, so its binding includes that, and its first barriers aren't those of the whole molecule. Whether a search finds such a form is partly chance, and can make similar precursors' binding differ by over 2 eV. The precursor's carbon has no sink in the model's main runs, so any that stays shuts the face, and limits the growth by assumption. A lack of deposition by the precursor alone, or a window's upper end, is therefore no sign that it's stable. In the other limit, if its carbon can also become graphite with no barrier, which may be too easy, the precursor alone first goes on depositing at 325 °C in rev-vdW-DF2. Only bare C atoms and chains become graphite, so any other fragments can jam the face, and delay that by over 100 K. At 275 °C in RPBE the cycles don't settle, but swing, and their mean is given. Such swings need the model's uniform layer, and may not be real. Whether rev-vdW-DF2 has a window rests on which adsorbates are assumed to crowd each other.", "rev-vdW-DF2": {"outcomes": {"50 to 200 °C": "no growth of Rh, with solid C favoured", "225 to 650 °C": "self-limited growth"}, "°C": [100, 150, 200, 250, 300, 350, 400], "Rh in a cycle": [0, 0, 0, 3.1, 2.8, 2.7, 2.8], "Rh from the precursor alone, with no sink for its carbon": [0, 0, 0, 0, 0, 0, 0], "Rh from the precursor alone, if its residues can form solids, and its carbon graphite, with no barrier": [0, 0.019, 0, 0, 0, 3.8, 3.8], "C left in broken ligands by its first dose": [19, 19, 19, 18, 17, 17, 16], "at_200_°C_where_the_cycles_give_no_growth": {"left_on_each_nm2": {"O*": 7.4, "CHCHC*": 5.7}, "most_limiting_step": "None was found within a few cycles, but making CHCHC* → CHC* + CH* ten times faster both ways helps later. Over the last 20 of 200 more cycles the mean growth is 1.2e-05 with that haste, and 3.2e-06 without. No other step was followed so long."}}, "r²SCAN+rVV10": {"outcomes": {"50 to 200 °C": "no growth of Rh, with solid C favoured", "225 °C": "no growth of Rh", "250 to 650 °C": "self-limited growth"}, "°C": [100, 150, 200, 250, 300, 350, 400], "Rh in a cycle": [0, 0, 0, 0.95, 2.9, 2.8, 2.8], "Rh from the precursor alone, with no sink for its carbon": [0, 0, 0, 0, 0, 0, 0], "Rh from the precursor alone, if its residues can form solids, and its carbon graphite, with no barrier": [0, 0, 0.011, 0, 0, 0, 3.5], "C left in broken ligands by its first dose": [19, 19, 19, 18, 18, 17, 17], "at_225_°C_where_the_cycles_give_no_growth": {"left_on_each_nm2": {"O*": 11, "CHCHC*": 5.7}, "most_limiting_step": "The face is still slowly filling with C, of which the doses remove less than they bring."}}, "optB88-vdW": {"outcomes": {"50 to 200 °C": "no growth of Rh, with solid C favoured", "225 to 650 °C": "self-limited growth"}, "°C": [100, 150, 200, 250, 300, 350, 400], "Rh in a cycle": [0, 0, 0, 3.6, 3.4, 3.1, 3.1], "Rh from the precursor alone, with no sink for its carbon": [0, 0, 0, 0, 0, 0, 0.025], "Rh from the precursor alone, if its residues can form solids, and its carbon graphite, with no barrier": [0, 0, 0, 0, 0, 4.0, 3.9], "C left in broken ligands by its first dose": [19, 19, 19, 18, 18, 17, 16], "at_200_°C_where_the_cycles_give_no_growth": {"left_on_each_nm2": {"O*": 9.3, "CHCHC*": 5.7}, "most_limiting_step": "The face is still slowly filling with C, of which the doses remove less than they bring."}}, "RPBE": {"outcomes": {"50 to 225 °C": "no growth of Rh, with solid C favoured", "250 °C": "self-limited growth, with solid C favoured", "275 to 650 °C": "self-limited growth"}, "°C": [100, 150, 200, 250, 300, 350, 400], "Rh in a cycle": [0, 0, 0, 0.33, 2.8, 3.0, 2.6], "Rh from the precursor alone, with no sink for its carbon": [0, 0, 0, 0, 0, 0, 0], "Rh from the precursor alone, if its residues can form solids, and its carbon graphite, with no barrier": [0.0058, 0.016, 0, 5.8, 5.8, 8.0, 5000], "earlier_cycles_that_did_grow_where_the_last_doesn't,_if_ten_or_more": {"50 °C": 12, "225 °C": 11}, "where_the_layer_swings_from_cycle_to_cycle_so_that_the_last_ones'_mean_is_given": "275 °C", "C left in broken ligands by its first dose": [11, 14, 14, 12, 12, 12, 11], "at_225_°C_where_the_cycles_give_no_growth": {"left_on_each_nm2": {"CHCHC*": 5.5, "O*": 3.8, "C2*": 0.066}, "most_limiting_step": "C2* + O* → CCO*, in the dose and purge of Rh(CH2CHCHCH2)Cp. Its barrier on the bare face is 1.90 eV. Made ten times faster both ways, it raises the growth a few cycles later from 0.029 to 0.13, the most of 19 tried that pile up no residue. Over the last 20 of 200 more cycles the mean growth is 0.17 with that haste, and 0.029 without."}}, "rev-vdW-DF2, if every adsorbate crowds every other": {"50 to 475 °C": "no growth of Rh, with solid C favoured", "500 to 650 °C": "self-limited growth, with solid C favoured"}}, "one_simulated_cycle": {"about": "Cycle 11 of rev-vdW-DF2's simulation at 325 °C, on each nm². Only the largest amounts are given.", "doses": [{"dose": "Rh(CH2CHCHCH2)Cp", "gases_given_off_less_taken_up": {"H2O(g)": 5.0, "Rh(CH2CHCHCH2)Cp(g)": -2.7, "CO(g)": 1.8, "CH2CHCHCH2(g)": 1.3, "H2(g)": 1.2, "CO2(g)": 0.019, "C2H2(g)": 0.015}, "left_after_its_purge": {"CHCHC*": 2.7, "CCHCHCHC*": 1.5, "C2*": 1.0, "C*": 0.072}}, {"dose": "H2O", "gases_given_off_less_taken_up": {"H2(g)": 45, "H2O(g)": -40, "CO2(g)": 16, "CO(g)": 1.6, "C2H2(g)": 0.0088}, "left_after_its_purge": {"O*": 6.8}}]}, "simulated_window_up_to_400_°C": {"rev-vdW-DF2": "225 to 400 °C", "r²SCAN+rVV10": "250 to 400 °C", "optB88-vdW": "225 to 400 °C", "RPBE": "275 to 400 °C", "agreement": "All have one, and share 275 to 400 °C.", "rev-vdW-DF2, if every adsorbate crowds every other": "none", "what the precursor's own deposition leaves of each window if its carbon can also become graphite with no barrier": {"rev-vdW-DF2": "225 to 300 °C", "r²SCAN+rVV10": "250 to 350 °C", "optB88-vdW": "225 to 325 °C", "RPBE": "none"}, "caveat": "Within rev-vdW-DF2's window, a long dose of the precursor by itself favours solid C. It might go on decomposing on that solid, which the model can't show, so a real window may end far lower.", "solids_within_a_cycle": "At 325 °C rev-vdW-DF2 favours solid C after Rh(CH2CHCHCH2)Cp, by 0.83 eV an atom. The model keeps such atoms on top, for another dose to remove, so a real film may be less pure, or that solid.", "self-limited growth, without the window's other conditions": {"rev-vdW-DF2": "225 to 400 °C", "r²SCAN+rVV10": "250 to 400 °C", "optB88-vdW": "225 to 400 °C", "RPBE": "250 to 400 °C"}}}